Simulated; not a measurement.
{"series": "CH3C(O)2CHC(CH3)O* → CH3C(O)2CHC(CH2)O* + H*, on the clean faces of conductors", "what_changes": "the face", "about": "These values are gathered from the members' own records, and the series may have further members that aren't given here. A pair of members is compared in the methods that have both. The methods disagree on it if two put it in opposite orders, each by more than any stated margin, and it's otherwise too close to tell if one is within that margin. Signs are counted likewise. A percentage is null where the mean size is within the margin. Agreement between methods doesn't show that they're right.", "quantities": [{"quantity": "the reaction's energy, in eV", "methods_and_checks": ["Plane-wave PAW DFT. rev-vdW-DF2 made the structures and vibrations, from starts that learned potentials proposed, and r²SCAN+rVV10, optB88-vdW and RPBE are single points on those structures. optB88-vdW is close kin to rev-vdW-DF2, so their agreement shows little, and RPBE has no dispersion, so it binds large fragments too weakly. A star marks what is adsorbed. Each fragment is alone in its cell on a clean face, where a film that grows is crowded and rough. Energies are electronic, with no zero-point energy unless they say so. Against 9 binding energies of H, O and small molecules on Ru, Rh and Ir, derived from measurements, the mean absolute error was 0.33 eV (29% of the mean size) in rev-vdW-DF2, 0.49 (43%) in r²SCAN+rVV10, 0.33 (29%) in optB88-vdW and 0.29 (25%) in RPBE. In rev-vdW-DF2, all of them were too strong. RPBE's error is mostly that of NH₃ and two alkanes, which it binds too weakly or not at all. In rev-vdW-DF2, 7 differences between them of over 0.2 eV (0.61 on average) were 25% off, and 100% had the right sign. So rev-vdW-DF2 missed our pass mark (0.2 eV and 25%, with differences under 50% off and 85% right in sign). Trends between faces are barely tested. No measured case had a halogen, a precursor or a large ligand, or was on Mo or a compound."], "members": [{"member": "Ir(100)", "rev-vdW-DF2": -0.69, "r²SCAN+rVV10": -0.85, "optB88-vdW": -0.63, "RPBE": -0.6}, {"member": "Mo(110)", "rev-vdW-DF2": -0.52, "r²SCAN+rVV10": -0.61, "optB88-vdW": -0.46, "RPBE": -0.43}, {"member": "Mo(111)", "rev-vdW-DF2": -0.35, "r²SCAN+rVV10": -0.41, "optB88-vdW": -0.36, "RPBE": -0.33}, {"member": "Rh(100)", "rev-vdW-DF2": -0.55, "r²SCAN+rVV10": -0.64, "optB88-vdW": -0.48, "RPBE": -0.38}, {"member": "Rh(211)", "rev-vdW-DF2": -0.48, "r²SCAN+rVV10": -0.58, "optB88-vdW": -0.42, "RPBE": -0.29}, {"member": "Ru(10-11)", "rev-vdW-DF2": -0.5, "r²SCAN+rVV10": -0.6, "optB88-vdW": -0.45, "RPBE": -0.44}, {"member": "Ru(10-15)", "rev-vdW-DF2": -0.7, "r²SCAN+rVV10": -0.8, "optB88-vdW": -0.63, "RPBE": -0.52}], "agreement": {"margin": 0.05, "all methods but RPBE": {"on_each_member's_sign": {"agree": 7, "disagree": 0}, "on_each_pair's_order": {"agree": 15, "disagree": 0, "too_close_to_tell": 6}}, "all methods": {"on_each_member's_sign": {"agree": 7, "disagree": 0}, "on_each_pair's_order": {"agree": 13, "disagree": 0, "too_close_to_tell": 8}}, "r²SCAN+rVV10 against rev-vdW-DF2": {"on_each_member's_sign": {"agree": 7, "disagree": 0}, "on_each_pair's_order": {"agree": 15, "disagree": 0, "too_close_to_tell": 6}, "mean_difference": -0.1, "mean_absolute_difference_as_percent_of_the_mean_size": 18.5, "mean_absolute_difference_in_changes_between_members_as_percent_of_their_mean_size": 21.7}, "optB88-vdW against rev-vdW-DF2": {"on_each_member's_sign": {"agree": 7, "disagree": 0}, "on_each_pair's_order": {"agree": 15, "disagree": 0, "too_close_to_tell": 6}, "mean_difference": 0.0514, "mean_absolute_difference_as_percent_of_the_mean_size": 10.0, "mean_absolute_difference_in_changes_between_members_as_percent_of_their_mean_size": 18.4}, "RPBE against rev-vdW-DF2": {"on_each_member's_sign": {"agree": 7, "disagree": 0}, "on_each_pair's_order": {"agree": 13, "disagree": 0, "too_close_to_tell": 8}, "mean_difference": 0.114, "mean_absolute_difference_as_percent_of_the_mean_size": 21.1, "mean_absolute_difference_in_changes_between_members_as_percent_of_their_mean_size": 54.6}}}, {"quantity": "the barrier, as the rise from the reactants to the highest of them, the top and the products, in eV", "methods_and_checks": ["Plane-wave PAW DFT. rev-vdW-DF2 made the structures and vibrations, from starts that learned potentials proposed, and r²SCAN+rVV10, optB88-vdW and RPBE are single points on those structures. optB88-vdW is close kin to rev-vdW-DF2, so their agreement shows little, and RPBE has no dispersion, so it binds large fragments too weakly. A star marks what is adsorbed. Each fragment is alone in its cell on a clean face, where a film that grows is crowded and rough. Energies are electronic, with no zero-point energy unless they say so. Against 15 barriers of small molecules on Ru, Rh, Ir and NiAl, derived from measurements (three are those of functionals that match molecular beams, one of them RPBE), the mean absolute error was 0.41 eV (46% of the mean size) in rev-vdW-DF2, 0.50 (55%) in r²SCAN+rVV10, 0.35 (39%) in optB88-vdW and 0.16 (18%) in RPBE. On average rev-vdW-DF2 put the 7 from the gas 0.56 eV (77%) too low, the 5 splittings on the surface 0.29 eV (31%) too low and the 3 recombinations 0.28 eV (22%) too high. In rev-vdW-DF2, 29 differences between them of over 0.2 eV (0.87 on average) were 58% off, and 86% had the right sign. So rev-vdW-DF2 missed our pass mark (0.2 eV and 25%, with differences under 50% off and 85% right in sign). RPBE met it. Trends between faces are barely tested. No measured case had a halogen, a precursor or a large ligand, or was on Mo or a silicide."], "members": [{"member": "Ir(100)", "rev-vdW-DF2": 0.39, "r²SCAN+rVV10": 0.31, "optB88-vdW": 0.46, "RPBE": 0.44}, {"member": "Mo(110)", "rev-vdW-DF2": 0.45, "r²SCAN+rVV10": 0.43, "optB88-vdW": 0.49, "RPBE": 0.54}, {"member": "Mo(111)", "rev-vdW-DF2": 0.19, "r²SCAN+rVV10": 0.19, "optB88-vdW": 0.24, "RPBE": 0.24}, {"member": "Rh(100)", "rev-vdW-DF2": 0.17, "r²SCAN+rVV10": 0.14, "optB88-vdW": 0.27, "RPBE": 0.31}, {"member": "Rh(211)", "rev-vdW-DF2": 0.31, "r²SCAN+rVV10": 0.28, "optB88-vdW": 0.4, "RPBE": 0.51}, {"member": "Ru(10-11)", "rev-vdW-DF2": 0.28, "r²SCAN+rVV10": 0.28, "optB88-vdW": 0.35, "RPBE": 0.37}, {"member": "Ru(10-15)", "rev-vdW-DF2": 0.2, "r²SCAN+rVV10": 0.17, "optB88-vdW": 0.3, "RPBE": 0.4}], "agreement": {"margin": 0.05, "all methods but RPBE": {"on_each_member's_sign": {"agree": 7, "disagree": 0}, "on_each_pair's_order": {"agree": 13, "disagree": 0, "too_close_to_tell": 8}}, "all methods": {"on_each_member's_sign": {"agree": 7, "disagree": 0}, "on_each_pair's_order": {"agree": 11, "disagree": 1, "too_close_to_tell": 9}}, "r²SCAN+rVV10 against rev-vdW-DF2": {"on_each_member's_sign": {"agree": 7, "disagree": 0}, "on_each_pair's_order": {"agree": 15, "disagree": 0, "too_close_to_tell": 6}, "mean_difference": -0.0271, "mean_absolute_difference_as_percent_of_the_mean_size": 9.5, "mean_absolute_difference_in_changes_between_members_as_percent_of_their_mean_size": 23.0}, "optB88-vdW against rev-vdW-DF2": {"on_each_member's_sign": {"agree": 7, "disagree": 0}, "on_each_pair's_order": {"agree": 15, "disagree": 0, "too_close_to_tell": 6}, "mean_difference": 0.0743, "mean_absolute_difference_as_percent_of_the_mean_size": 26.1, "mean_absolute_difference_in_changes_between_members_as_percent_of_their_mean_size": 22.2}, "RPBE against rev-vdW-DF2": {"on_each_member's_sign": {"agree": 7, "disagree": 0}, "on_each_pair's_order": {"agree": 13, "disagree": 1, "too_close_to_tell": 7}, "mean_difference": 0.117, "mean_absolute_difference_as_percent_of_the_mean_size": 41.2, "mean_absolute_difference_in_changes_between_members_as_percent_of_their_mean_size": 59.3}}}]}